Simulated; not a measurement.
{"formula": "GeSb4Te7", "space_group": "P-3m1", "property": "phonon spectrum", "method": {"name": "harmonic phonons by finite displacements in r²SCAN+rVV10", "program": "The DFT code for the forces and phonopy 4.13 for the interpolation, with our own scripts for the force constants and sums", "known_error": "In our tests of r²SCAN on insulators without moments, the highest optical frequency at Γ, without any longitudinal shift, was typically 1.3% from the measured one (91 crystals) and the entropy at 298 K 1.2% (62), with nine in ten within about 6 and 4%, but one soft polar mode was 30% too low."}, "notes": ["The force constants are from frozen waves at 4 distinct wavevectors, on a superlattice that is at least 8 Å across.", "The LO–TO splitting is from Born charges and ε∞ found by perturbation theory with r²SCAN.", "The sums over the modes are given whether or not the crystal survives to each temperature, and leave out anharmonicity and thermal expansion.", "An instability between the calculated wavevectors could be missed, as could a weak one to a uniform strain.", "The Debye temperature is that of a Debye spectrum with the same mean frequency, and can lie far from the usual one, which rests on the sound waves.", "The dispersion's lines are in the reciprocal axes of the conventional cell, and run from Γ up to the wave that doubles the primitive cell. A point with * is interpolated, which is least sure for the lowest branches, and can make a real mode imaginary. At ζ = 0 the longitudinal modes have their shift for that direction. On a superlattice under 10 Å across, a low mode with * can be off by half or more, as one was in our test of HfVGe.", "The values leave out spin–orbit coupling.", "The remaining notes are on the crystal's structure and ground state.", "Without spin–orbit coupling, a narrow gap in r²SCAN+rVV10 of a compound of Sb, Te, Hg or Tl can be too wide as well as too narrow.", "With spin–orbit coupling a gap in r²SCAN+rVV10 is usually too narrow, so it needn't be nearer the real one than the gap without."], "caution": "Some of these results are doubtful; see the notes after them.", "values": {"has_imaginary_modes": null, "highest_frequency_cm-1": 174, "optical_frequencies_at_gamma_cm-1": [10, 10, 24, 31, 31, 34, 34, 47, 47, 49, 67, 67, 67, 80, 80, 89, 102, 102, 103, 103, 107, 107, 114, 114, 114, 118, 118, 118, 140, 165, 170, 173, 174], "frequencies_at_zone_boundary_cm-1": {"A": [7, 7, 12, 12, 15, 17, 34, 34, 38, 38, 47, 47, 50, 67, 67, 67, 75, 75, 91, 102, 102, 104, 104, 107, 107, 113, 113, 117, 118, 118, 118, 153, 166, 170, 173, 174], "M": [26, 34, 39, 49, 52, 56, 62, 63, 63, 67, 68, 73, 77, 78, 80, 80, 80, 85, 85, 92, 97, 101, 102, 104, 105, 106, 106, 108, 109, 110, 112, 114, 134, 148, 157, 159], "L": [26, 33, 39, 48, 53, 56, 60, 62, 65, 68, 69, 73, 75, 77, 78, 80, 82, 85, 89, 92, 96, 100, 102, 104, 105, 105, 107, 108, 108, 110, 112, 114, 134, 148, 157, 159]}, "dispersion_cm-1": {"(ζ, 0, 0)": {"ζ = 0": [0, 0, 0, 10, 15, 24, 31, 34, 34, 47, 47, 49, 67, 67, 67, 74, 80, 89, 102, 102, 103, 103, 107, 107, 114, 114, 114, 117, 117, 118, 137, 140, 165, 170, 173, 174], "ζ = 1/4*": [35, 41, 45, 47, 48, 50, 53, 54, 65, 67, 68, 69, 74, 76, 77, 88, 91, 94, 94, 97, 98, 99, 100, 101, 102, 103, 111, 120, 125, 130, 134, 138, 146, 149, 152, 156], "ζ = 1/2": [26, 34, 39, 49, 52, 56, 62, 63, 63, 67, 68, 73, 77, 78, 80, 80, 80, 85, 85, 92, 97, 101, 102, 104, 105, 106, 106, 108, 109, 110, 112, 114, 134, 148, 157, 159]}, "(ζ, ζ, 0)": {"ζ = 0": [0, 0, 0, 10, 15, 24, 31, 34, 34, 47, 47, 49, 67, 67, 67, 74, 80, 89, 102, 102, 103, 103, 107, 107, 114, 114, 114, 117, 117, 118, 137, 140, 165, 170, 173, 174], "ζ = 1/3*": [48, 48, 50, 50, 60, 61, 64, 64, 65, 79, 79, 80, 89, 89, 90, 90, 93, 93, 93, 94, 94, 94, 96, 96, 101, 101, 108, 108, 110, 111, 111, 112, 127, 127, 128, 128], "ζ = 1/2": [26, 34, 39, 49, 52, 56, 62, 63, 63, 67, 68, 73, 77, 78, 80, 80, 80, 85, 85, 92, 97, 101, 102, 104, 105, 106, 106, 108, 109, 110, 112, 114, 134, 148, 157, 159]}, "(0, 0, ζ)": {"ζ = 0": [0, 0, 0, 10, 10, 24, 31, 31, 34, 34, 47, 47, 49, 67, 67, 67, 80, 80, 91, 102, 102, 103, 103, 107, 107, 114, 114, 117, 117, 117, 118, 153, 167, 170, 173, 174], "ζ = 1/4*": [5, 5, 8, 11, 11, 22, 34, 34, 34, 34, 47, 47, 49, 67, 67, 67, 78, 78, 91, 102, 102, 103, 103, 107, 107, 114, 114, 117, 118, 118, 118, 153, 167, 170, 173, 174], "ζ = 1/2": [7, 7, 12, 12, 15, 17, 34, 34, 38, 38, 47, 47, 50, 67, 67, 67, 75, 75, 91, 102, 102, 104, 104, 107, 107, 113, 113, 117, 118, 118, 118, 153, 166, 170, 173, 174]}}, "density_of_states": {"bin_width_cm-1": 10, "percent_of_modes": [0, 0, 1, 3, 8, 7, 10, 9, 9, 16, 14, 6, 4, 4, 5, 3, 1, 0]}, "mean_frequency_cm-1": 90, "mean_frequency_by_element_cm-1": {"Ge": 90, "Sb": 89, "Te": 91}, "debye_temperature_of_the_mean_frequency_K": 173, "widest_gap_cm-1": 0, "zero_point_energy_meV_per_atom": 16.8, "vibrational_free_energy_meV_per_atom": {"50 K": 15, "100 K": 7, "200 K": -25, "298 K": -69, "600 K": -248, "1000 K": -546}, "vibrational_entropy_J_per_K_mol_atoms": {"50 K": 9.2, "100 K": 22.1, "200 K": 38.0, "298 K": 47.7, "600 K": 65.0, "1000 K": 77.7}, "isochoric_heat_capacity_J_per_K_mol_atoms": {"50 K": 14.8, "100 K": 21.5, "200 K": 24.0, "298 K": 24.5, "600 K": 24.8, "1000 K": 24.9}, "isochoric_specific_heat_at_298_K_J_per_g_K": 0.202, "mean_on_site_force_constant_N_per_m": {"Ge": 39, "Sb": 68, "Te": 67}, "rms_displacement_along_one_axis_at_298_K_Å": null, "rms_displacement_along_one_axis_at_0_K_Å": null, "rms_displacement_by_axis_at_298_K_Å": null}, "measured": ["Measured: Debye temperature 187.5 K (trigonal layered 147 phase, single crystal, calorimetric, heat capacity).", "Measured: standard entropy 557.16 J/(mol K), or 46.43 J/(K·mol of atoms) (layered tetradymite-like, 298 K, silver-saturated, extrapolated from 455-505 K, EMF of galvanic cells).", "Measured: standard entropy 557.16 J/(mol K) (layered tetradymite-like, 298 K, silver-saturated, extrapolated from 455-505 K, EMF of galvanic cells)."], "structure": {"cell": {"a": 4.27, "c": 24.055}, "sites": [["Ge", "1a", 0, 0, 0], ["Sb", "2d", "1/3", "2/3", 0.1528], ["Sb", "2d", "1/3", "2/3", 0.4176], ["Te", "1b", 0, 0, 0.5], ["Te", "2c", 0, 0, 0.2234], ["Te", "2d", "1/3", "2/3", 0.6533], ["Te", "2d", "1/3", "2/3", 0.9304]], "relaxed_in": "r²SCAN+rVV10", "starting_structure": "a calculated one from the Materials Project"}, "ground_state": {"method": "r²SCAN+rVV10", "program": "dft", "energy_above_hull_meV_per_atom": 2, "magnetic_order": "none"}, "notes_on_the_results": {"notes": ["The mode of 7 cm⁻¹ at A is within the calculation's noise of zero, and so might be imaginary.", "The optical frequencies at Γ are without the shift of the longitudinal modes, which takes none above the highest.", "The zone's boundary is listed only where a wave doubles the cell. The softest mode there has 45% of its kinetic energy on Sb, 36% on Te and 19% on Ge, and moves the atoms mostly perpendicular to c. Ge moves furthest.", "The spectrum has no gap wider than 6 cm⁻¹.", "A mode at Γ or on the zone's boundary is too soft, beside the calculation's noise, to be sure of its frequency or that it's real, so the displacements are unsettled and may be far off, and the sums at 50 to 200 K are less sure than the rest."]}, "run_times": {"this_property": ["r²SCAN+rVV10 single point, 48 runs: from 14 s (12 atoms, 200 k-points) to 3.1 min (24 atoms, 100 k-points) on 16 vCPUs, summing to 53 min.", "r²SCAN DFPT permittivity and Born charges with their ground state (12 atoms, 144 k-points, 441-point k-mesh for the density and further k-points of its own for the field's response): 2.5 min on 16 vCPUs (AMD EPYC).", "phonopy, phonon spectrum and thermal properties from given force constants (12 atoms): 2 s on 4 vCPUs (AMD EPYC).", "phonopy, phonon density of states from given force constants (12 atoms): 2 s on 4 vCPUs (AMD EPYC).", "phonopy, phonon dispersion from given force constants (12 atoms): 1 s on 4 vCPUs (AMD EPYC).", "Together these used 15 vCPU-hours."]}}